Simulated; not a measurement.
{"formula": "Ag4Al5", "space_group": "P-1", "property": "relaxed structure and formation energy", "method": {"name": "r²SCAN", "program": "dft", "known_error": "On alloys and other crystals with few anions or none in our tests, it missed measured formation enthalpies by 0.05 eV per atom and volumes by 1.5% on average. Its competing phases and elements may have used one too. Put on one zero, their energies agreed within 0.13 meV per atom in nine of ten, but about one magnetic run in fifty ended in another state."}, "notes": ["A learned potential took the relaxation's first steps, and DFT finished it. No distortion of lower symmetry was looked for, except any that an order of spins or orbitals brings, so the crystal may be unstable against one.", "The hull is built from a list of measured and predicted phases of these elements, in the same method. Most of those were relaxed by a learned potential and then loosely by DFT, which in a few left the potential's cell as it was.", "In our tests the cohesive energies of 22 transition metals missed by 0.4 eV per atom on average, and a compound carries its elements' errors in proportion.", "The states at the Fermi level are averaged over about 0.1 eV.", "A label such as Ag1 counts that element's sites, in the structure's order.", "The formation energy is relative to fcc Ag and fcc Al.", "Our list of phases has no other structure of this formula, so none was compared."], "structure": {"cell": {"a": 4.997, "b": 5.001, "c": 7.319, "alpha": 70.77, "beta": 89.83, "gamma": 60.48}, "sites": [["Ag", "2i", 0.0995, 0.1258, 0.324], ["Ag", "2i", 0.4321, 0.4532, 0.3265], ["Al", "1a", 0, 0, 0], ["Al", "2i", 0.2279, 0.2166, 0.6632], ["Al", "2i", 0.3361, 0.3284, 0.9991]], "relaxed_in": "r²SCAN", "before_relaxation": {"source": "a calculated one from the Alexandria database", "space_group": "P-1", "cell": {"a": 5.067, "b": 5.081, "c": 7.378, "alpha": 70.15, "beta": 89.28, "gamma": 60.25}, "sites": [["Ag", "2i", 0.0979, 0.1282, 0.3229], ["Ag", "2i", 0.4302, 0.4548, 0.3259], ["Al", "1a", 0, 0, 0], ["Al", "2i", 0.2315, 0.2133, 0.6635], ["Al", "2i", 0.3349, 0.3299, 0.999]]}}, "values": {"formation_energy_eV_per_atom": 0.0, "energy_above_hull_meV_per_atom": 38, "cohesive_energy_eV_per_atom": 3.27, "band_gap_eV": 0.0, "states_at_fermi_level_per_eV_per_atom": 0.3, "unenhanced_sommerfeld_coefficient_mJ_per_K2_per_mol_of_atoms": 0.7, "density_g_per_cm3": 6.38, "volume_Å3_per_atom": 16.38, "magnetic_order": "none", "dimensions_of_bonding": 3, "is_polar": false, "nearest_neighbours_Å": {"Ag–Al": 2.75}, "neighbours": {"Ag1": "7 Al at 2.75 to 2.91 Å and 5 Ag at 2.85 to 2.98 Å [cuboctahedron]", "Ag2": "7 Al at 2.77 to 2.91 Å and 5 Ag at 2.85 to 2.98 Å [cuboctahedron]", "Al1": "4 Ag (2 at 2.75 and 2 at 2.79 Å) and 8 Al at 2.83 to 2.93 Å [cuboctahedron]", "Al2": "8 Ag at 2.79 to 2.91 Å and 4 Al (1 at 2.80, 2 at 2.83 and 1 at 2.85 Å) [cuboctahedron]", "Al3": "4 Ag (2 at 2.77 and 2 at 2.78 Å) and 8 Al at 2.80 to 2.93 Å [cuboctahedron]"}, "lowest_mixture_of_other_formulas": [{"formula": "AgAl", "space_group": "Pmmn", "share_of_atoms": 0.889, "formation_energy_eV_per_atom": -0.043, "structure_is_from": "Alexandria"}, {"formula": "Al", "share_of_atoms": 0.111}], "energy_above_that_mixture_meV_per_atom": 38}, "notes_on_the_results": {"notes": ["The relaxed crystal is itself among the listed phases, one from Alexandria.", "No lower state came from starting with parallel spins."]}, "run_times": {"relaxation_and_ground_state": ["The learned potential PET-MAD, first guess at the structure, which DFT may not use (9 atoms): 13 s on 4 vCPUs (AMD EPYC).", "r²SCAN single point (9 atoms, 75 k-points, spin-polarised): 11 s on 4 vCPUs (AMD EPYC).", "r²SCAN single point, 4 runs (9 atoms): from 5 s (245 k-points, light settings) to 11 s (600 k-points) on 16 vCPUs (AMD EPYC), summing to 35 s.", "r²SCAN relaxation, 2 runs (9 atoms): 16 s (320 k-points, 7 steps) and 21 s (600 k-points, 6 steps) on 16 vCPUs (AMD EPYC).", "r²SCAN single point with band energies (9 atoms, 320 k-points, bands at 777 k-points): 14 s on 16 vCPUs (AMD EPYC).", "Together these used 25 vCPU-minutes."]}}